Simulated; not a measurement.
{"formula": "Cs2Se3S2", "space_group": "C2/m", "property": "electric field gradients and quadrupole couplings", "method": {"name": "r²SCAN+rVV10", "program": "dft", "known_error": "In our tests on 74 crystals, 83 quadrupole couplings of various elements lay typically 10% from the measured ones, and within 25% four times in five, though small ones can be far off."}, "notes": ["The gradients are for atoms at rest. Vzz is the tensor's principal value of largest size. A coupling is the size of eQVzz/h, for the isotope's tabulated quadrupole moment Q (Stone, IAEA, INDC(NDS)-0833, 2021). A site's number counts its element's sites in the structure's order."], "caution": "Some of these results are doubtful; see the notes after them.", "structure": {"cell": {"a": 17.818, "b": 5.239, "c": 5.296, "beta": 101.37}, "sites": [["Cs", "4i", 0.3843, 0, 0.6668], ["Se", "2a", 0, 0, 0], ["Se", "4i", 0.231, 0, 0.0318], ["S", "4i", 0.1155, 0, 0.7958]], "relaxed_in": "r²SCAN+rVV10", "starting_structure": "a calculated one from the Alexandria database"}, "values": {"sites": {"Cs": {"Vzz_1e21_V_per_m2": -5.04, "asymmetry": 0.9, "isotope": "133Cs", "quadrupole_coupling_size_MHz": 0.418, "highest_NQR_line_MHz": 0.082}, "Se1": {"Vzz_1e21_V_per_m2": 75.4, "asymmetry": 0.12}, "Se2": {"Vzz_1e21_V_per_m2": -50.3, "asymmetry": 0.14}, "S": {"Vzz_1e21_V_per_m2": 24.0, "asymmetry": 0.39, "Vzz_axis": "towards a neighbouring Se", "isotope": "33S", "quadrupole_coupling_size_MHz": 40.3, "highest_NQR_line_MHz": 20.6}}}, "ground_state": {"method": "r²SCAN+rVV10", "program": "dft", "energy_above_hull_meV_per_atom": 79, "magnetic_order": "none"}, "notes_on_the_results": {"notes": ["By Löwdin's projections, S's p orbital along the axis of Vzz holds 1.04 electrons, and the two across it 1.65 each on average. These counts move charge from anions to cations, so they compare only between sites with like neighbours, and to about 0.03 electron. In our tests such counts followed large changes of a gradient, but not always those of about 10%.", "At Cs, Se1 and Se2, a coarser mesh of k-points may change the gradient by up to a quarter, or by 0.04 × 10²¹ V/m² where it is small.", "Where the asymmetry is near 1, Vzz's sign and axis say little.", "The remaining notes are on the crystal's structure and ground state.", "The ground state's bands, in r²SCAN+rVV10, touch or overlap only slightly, and that functional can close a real gap."]}, "run_times": {"this_property": ["r²SCAN+rVV10 single point with electric field gradients, 2 runs (7 atoms): 13 s (864 k-points) and 63 s (1,944 k-points) on 16 vCPUs (Intel Xeon).", "r²SCAN+rVV10 single point (7 atoms, 392 k-points): 23 s on 16 vCPUs (Intel Xeon).", "Together these used 26 vCPU-minutes."]}}